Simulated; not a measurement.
{"formula": "Mg3ZnGa12", "space_group": "P4/mmm", "property": "electric field gradients and quadrupole couplings", "method": {"name": "r²SCAN", "program": "dft", "known_error": "In our tests on 74 crystals, 83 quadrupole couplings of various elements lay typically 10% from the measured ones, and within 25% four times in five, though small ones can be far off."}, "notes": ["The gradients are for atoms at rest. Vzz is the tensor's principal value of largest size. A coupling is the size of eQVzz/h, for the isotope's tabulated quadrupole moment Q (Stone, IAEA, INDC(NDS)-0833, 2021). A site's number counts its element's sites in the structure's order."], "caution": "Some of these results are doubtful; see the notes after them.", "values": {"sites": {"Mg1": {"Vzz_1e21_V_per_m2": null}, "Mg2": {"Vzz_1e21_V_per_m2": -0.01}, "Zn": {"Vzz_1e21_V_per_m2": null}, "Ga1": {"Vzz_1e21_V_per_m2": 2.98, "asymmetry": 0.0, "Vzz_axis": "along c", "isotope": "69Ga", "quadrupole_coupling_size_MHz": 12.3, "highest_NQR_line_MHz": 6.15}, "Ga2": {"Vzz_1e21_V_per_m2": -1.17, "asymmetry": 0.0, "Vzz_axis": "along c", "isotope": "69Ga", "quadrupole_coupling_size_MHz": 4.84, "highest_NQR_line_MHz": 2.42}, "Ga3": {"Vzz_1e21_V_per_m2": 2.59, "asymmetry": 0.0, "Vzz_axis": "along c", "isotope": "69Ga", "quadrupole_coupling_size_MHz": 10.7, "highest_NQR_line_MHz": 5.35}, "Ga4": {"Vzz_1e21_V_per_m2": 2.48, "asymmetry": 0.22, "Vzz_axis": "at right angles to c", "isotope": "69Ga", "quadrupole_coupling_size_MHz": 10.3, "highest_NQR_line_MHz": 5.18}, "Ga5": {"Vzz_1e21_V_per_m2": 1.38, "asymmetry": 0.16, "Vzz_axis": "at right angles to c", "isotope": "69Ga", "quadrupole_coupling_size_MHz": 5.72, "highest_NQR_line_MHz": 2.87}}}, "structure": {"cell": {"a": 4.134, "c": 16.483}, "sites": [["Mg", "1a", 0, 0, 0], ["Mg", "2g", 0, 0, 0.2523], ["Zn", "1b", 0, 0, 0.5], ["Ga", "1c", 0.5, 0.5, 0], ["Ga", "1d", 0.5, 0.5, 0.5], ["Ga", "2h", 0.5, 0.5, 0.2504], ["Ga", "4i", 0, 0.5, 0.1262], ["Ga", "4i", 0, 0.5, 0.3799]], "relaxed_in": "r²SCAN", "starting_structure": "a calculated one from the Alexandria database"}, "ground_state": {"method": "r²SCAN", "program": "dft", "energy_above_hull_meV_per_atom": 93, "magnetic_order": "none"}, "notes_on_the_results": {"notes": ["In 10²¹ V/m², Vzz comes out as −0.08 (asymmetry 0.00) at Mg1 and −0.03 (asymmetry 0.00) at Zn. That isn't given as a value, since it changes much with the k-points.", "At Ga2, a coarser mesh of k-points changes the gradient by 9%.", "At Ga5, a coarser mesh of k-points changes the gradient by 18%.", "By Löwdin's projections, Ga1's p orbital along the axis of Vzz holds 0.61 electrons, and the two across it 0.79 each on average; Ga3's p orbital along the axis of Vzz holds 0.61 electrons, and the two across it 0.79 each on average; Ga4's p orbital along the axis of Vzz holds 0.62 electrons, and the two across it 0.79 each on average. These counts move charge from anions to cations, so they compare only between sites with like neighbours, and to about 0.03 electron. In our tests an imbalance of under 0.2 electron followed the gradient poorly.", "At Mg2, a coarser mesh of k-points may change the gradient by up to a quarter, or by 0.04 × 10²¹ V/m² where it is small.", "At Mg2 the asymmetry comes out as 0.00, and 25Mg's coupling and highest NQR line as 0.069 and 0.021 MHz. Only Vzz is given as a value, and it shows only that the gradient is near zero, since in a metal so small a one may be mostly the k-mesh's noise."]}, "run_times": {"this_property": ["r²SCAN single point with electric field gradients (16 atoms, 676 k-points): 14 s on 16 vCPUs (AMD EPYC).", "r²SCAN single point with electric field gradients (16 atoms, 288 k-points): 18 s on 4 vCPUs (AMD EPYC).", "r²SCAN single point (16 atoms, 768 k-points): 22 s on 16 vCPUs (AMD EPYC).", "Together these used 11 vCPU-minutes."]}}